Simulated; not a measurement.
{"formula": "Er2SiO5", "space_group": "P2_1/c", "property": "band gap", "method": {"name": "HSE06, without phonons or spin–orbit coupling", "program": "our DFT code"}, "notes": ["HSE06's band edges were sought on its k-mesh, at points where the ground state's bands lie at or near their edges, and where its own levels pointed to a narrower gap. So a place that symmetry doesn't fix is usually taken from those bands, and is only rough.", "Real 4f levels can lie within the gap, and absorb light below it.", "Coordinates of k are in the reciprocal axes of the conventional cell.", "The remaining notes are on the crystal's structure and ground state.", "A real form can lie above another if it is made at high pressure or temperature. DFT can also misrank two forms, as r²SCAN puts rutile above anatase, and hcp Co above bcc.", "Er is calculated as trivalent, with its 4f electrons held in the core, so their moment and levels are left out. Its PAW file is pslibrary's, regenerated with an added f projector that was set by agreement with VASP."], "values": {"band_gap_eV": 6.52, "gap_type": "indirect", "valence_top_at": "near k = (0, 0.47, 0)", "conduction_bottom_at": "Γ", "least_direct_gap_eV": 6.73, "least_direct_gap_at": "Γ"}, "structure": {"cell": {"a": 8.989, "b": 6.757, "c": 6.625, "beta": 105.17}, "sites": [["Er", "4e", 0.0292, 0.1242, 0.2318], ["Er", "4e", 0.371, 0.1389, 0.0495], ["Si", "4e", 0.2992, 0.5905, 0.0224], ["O", "4e", 0.1131, 0.1187, 0.9365], ["O", "4e", 0.114, 0.6371, 0.9894], ["O", "4e", 0.2905, 0.0704, 0.3314], ["O", "4e", 0.3734, 0.0536, 0.7189], ["O", "4e", 0.3953, 0.7124, 0.5151]], "relaxed_in": "r²SCAN", "starting_structure": "a measured one from the Crystallography Open Database"}, "ground_state": {"method": "r²SCAN", "program": "our DFT code", "energy_above_hull_meV_per_atom": 14, "band_gap_eV": 5.46, "magnetic_order_without_4f_moments": "none"}, "notes_on_the_results": {"notes": ["The remaining notes are on the crystal's structure and ground state.", "The crystal lies 14 meV per atom above another structure of this formula, one from the Materials Project in space group C2/c."], "on_the_method": {"known_error": "In our tests on 19 crystals other than halides to which it gave over 6 eV, HSE06 missed the measured gap, mostly an edge of absorption, by 0.65 eV on average, and was usually too narrow."}}, "run_times": {"this_property": ["Our DFT code, HSE06 single point with band energies (32 atoms, 18 k-points, bands at 7 k-points): 5.0 min on 16 vCPUs (AMD EPYC)."]}}